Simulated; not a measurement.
{"material": "amorphous SiO₂/largely crystalline HfO₂ with an oxide layer of 50% Be and 50% P", "family": "dipole layers between amorphous silica and largely crystalline hafnia", "design": {"dopant": "Be", "codopant": "P", "share": 50}, "added_cations_1e14_per_cm2": {"Be": 3.63, "P": 3.63}, "method": "Learned potentials made this structure. NEP89 quenched the two films, and PET-MAD relaxed them, and then, with every mass set to 25 u, melted the middle of the stack at 5000 K, held it at 3200 K for 4.5 ps, cooled it to 1400 K in 9 ps and then to 100 K, and relaxed it. r²SCAN at 500 eV (PAW, Γ point, dipole correction) then relaxed it for up to 12 steps, towards 0.12 eV/Å. Atoms tagged 0 stayed where the potentials put them, and those tagged 2 moved as one body. The undoped stacks' and crystalline oxides' values were calculated beforehand in the DFT code, with the same PAW files. A threshold shift is the vacuum step of a blank, which is the same stack with a layer of HfO₂, less this stack's. In trials with P alone, no chain of bonds joined the silica to the hafnia in 3 of 16 cells. The shift of such a cell is that of two separate faces with the oxide between them, and not of a bonded gate stack.", "check_against_measurements": "This method missed its check: for six elements, differences between mean shifts were 0.32 V off, where 0.25 was allowed and predicting no change gives 0.44. That supports a large change's direction, and not its size. The other quantities are unchecked. No measured shift was compared for Be. No measured shift was compared for P.", "limits": "There is no silicon channel, gate metal or fixed charge, and the layer was put at the interface by hand. The potentials have no explicit long-range electrostatics. PET-MAD's energies favour large dipoles more than r²SCAN's do, so it probably exaggerates differences between layers. The slab's free faces can set its gap. The melt's height is fixed by an assumed volume for each oxide, which the added thickness mostly repeats.", "note": "This is one small glass. Its step scatters from glass to glass by 0.6 to 1.2 V, depending on the layer, so only the mean of many is a prediction. A state's shares are as the DFT code divides it among the atoms, and another division would give other shares.", "zero_of_the_shifts": "The blank only adds HfO₂ to HfO₂, which should shift nothing, yet its vacuum step lies 0.26 ± 0.05 V from that of the stack with no layer, for an unknown cause. So the zero of these shifts is unsure by about that much, and those from the blank were mostly more negative than the measured ones. This layer's mean shift is negative from the blank and positive from the stack with no layer, so the calculation doesn't show which way it moves a threshold.", "threshold_shift_of_all_cells_V": {"mean": -0.254, "standard_error": 0.106, "cells": 126, "mean_from_the_stack_with_no_layer": 0.026}, "r2SCAN": {"vacuum_step_hafnia_less_silica_eV": -2.566, "slab_gap_eV": 3.689, "highest_filled_state_shares": {"Si": 0.03, "O": 0.94, "Hf": 0.0, "P": 0.0, "Be": 0.03}, "lowest_empty_state_shares": {"Si": 0.0, "O": 0.41, "Hf": 0.59, "P": 0.0, "Be": 0.0}, "threshold_shift_V": 0.164, "largest_force_left_eV_per_angstrom": 0.112, "dopants": {"Be": {"effective_coordination_number": 2.77, "oxygen_bond_angstrom": 1.536, "share_of_its_oxygens_on_Si": 0.73, "share_of_its_oxygens_on_Hf": 0.27}, "P": {"effective_coordination_number": 3.96, "oxygen_bond_angstrom": 1.534, "share_of_its_oxygens_on_Si": 0.12, "share_of_its_oxygens_on_Hf": 0.75}}, "Si_O_Si_bridges": 42, "oxygens_on_one_Si": 12, "O_O_bonds": 0}, "structure_from_the_learned_potentials": {"cell_angstrom": [10.5, 10.5, 29.0], "elements": "Si O O O O O Si Si Si O O Si O O O O Si O Si O O Si Si O O O Si O O Si O O Si Si O Si O Si O O Si Si Si O O O O O Si O O O O O O O O O Si O O O Si O Si O Si O O O Si O Hf Hf Hf O O O O O O O O O O O O Hf Hf Hf O O Hf Hf Hf O Hf Hf O Hf Hf O O O O O Hf O O O Hf Hf O Hf O O O Hf O Hf O O O O O O O O Hf O O O O O O Hf Hf Hf O Hf O O O O O P O O O P O O P O Be O O O O Be O O Be P O Be", "tags": "1110001011101001010110000001010001111000110010010101001010110110100101012222112221122111111211222121212111221111211122122111122222122121222111221111111111111111111111", "positions_angstrom": [[9.356, 6.028, 11.174], [8.95, 5.238, 9.855], [4.84, 9.904, 10.07], [1.648, 9.165, 5.634], [3.771, 7.743, 5.256], [7.476, 1.032, 5.897], [9.188, 5.699, 13.992], [8.667, 5.42, 8.31], [4.357, 6.194, 14.566], [7.961, 2.308, 12.425], [6.856, 3.909, 10.632], [5.131, 8.196, 6.043], [7.99, 9.937, 12.247], [7.151, 5.95, 8.19], [3.136, 3.356, 7.199], [6.087, 8.104, 11.533], [9.757, 3.975, 6.288], [8.239, 6.968, 14.378], [4.71, 3.02, 7.171], [0.222, 6.134, 13.888], [1.819, 4.31, 9.398], [0.182, 9.459, 6.25], [2.316, 7.725, 5.952], [6.136, 0.165, 7.919], [9.752, 8.157, 5.912], [8.655, 4.036, 7.476], [6.038, 0.501, 6.359], [2.026, 0.806, 11.52], [9.465, 2.635, 5.482], [1.321, 4.39, 10.954], [4.958, 1.707, 6.233], [1.26, 6.576, 5.533], [10.224, 6.617, 6.097], [4.603, 8.598, 10.979], [3.28, 2.758, 13.748], [5.733, 2.835, 10.256], [5.424, 7.433, 14.851], [5.891, 5.716, 7.201], [1.317, 1.88, 8.501], [0.708, 3.971, 7.005], [6.234, 10.496, 9.49], [3.794, 3.791, 12.652], [0.189, 0.71, 8.659], [9.818, 6.382, 7.669], [5.523, 10.384, 14.114], [0.458, 9.828, 7.826], [9.933, 0.17, 5.534], [6.435, 1.36, 10.309], [9.016, 1.282, 6.25], [0.498, 3.007, 11.293], [6.062, 6.858, 6.027], [10.32, 0.593, 10.209], [9.345, 1.273, 7.871], [4.539, 5.926, 8.093], [3.793, 7.571, 9.983], [2.402, 7.455, 7.562], [8.739, 7.536, 11.243], [9.585, 5.311, 5.359], [0.542, 1.364, 11.472], [2.568, 4.577, 11.939], [4.741, 8.423, 7.614], [3.693, 9.035, 12.262], [8.488, 0.881, 12.86], [5.104, 2.772, 8.715], [7.597, 8.724, 11.238], [5.697, 9.625, 5.536], [1.774, 3.389, 8.07], [0.452, 5.767, 11.183], [5.662, 4.224, 6.601], [4.601, 5.048, 13.457], [3.788, 7.325, 8.369], [7.446, 9.435, 9.784], [4.367, 4.4, 23.304], [7.867, 9.653, 23.322], [6.117, 1.736, 22.208], [7.867, 0.621, 21.93], [6.114, 6.988, 20.154], [4.6, 3.051, 11.438], [6.119, 8.358, 23.692], [4.368, 3.147, 21.72], [7.871, 8.402, 21.737], [7.808, 1.086, 17.837], [3.562, 9.926, 16.363], [6.115, 5.548, 23.737], [6.114, 0.302, 23.744], [4.628, 4.8, 18.398], [4.401, 2.054, 18.107], [3.911, 9.182, 14.591], [4.53, 8.287, 19.609], [7.349, 7.814, 15.893], [6.496, 9.389, 19.419], [4.367, 0.62, 21.922], [0.668, 9.279, 19.727], [1.09, 5.985, 19.187], [4.366, 9.655, 23.319], [0.867, 0.621, 21.923], [0.867, 4.402, 23.31], [7.847, 7.774, 19.484], [4.369, 8.4, 21.736], [6.426, 2.401, 17.721], [7.866, 4.4, 23.308], [0.847, 8.19, 18.071], [2.617, 0.304, 23.74], [7.575, 3.954, 17.576], [1.788, 1.617, 15.71], [2.273, 4.447, 19.885], [2.619, 6.99, 22.217], [9.614, 3.108, 23.683], [10.382, 4.348, 18.896], [8.847, 4.568, 15.077], [3.908, 3.361, 19.686], [0.729, 2.616, 19.531], [9.62, 8.361, 23.693], [7.806, 0.521, 19.651], [9.82, 7.009, 20.032], [9.546, 1.693, 20.129], [7.868, 5.876, 21.924], [9.616, 1.739, 22.212], [3.415, 9.833, 19.208], [9.618, 6.992, 22.218], [2.619, 5.549, 23.737], [7.459, 7.065, 17.682], [9.216, 9.477, 19.589], [1.056, 0.456, 18.749], [2.433, 5.859, 17.623], [2.618, 3.109, 23.675], [0.862, 3.148, 21.726], [9.618, 0.304, 23.744], [2.617, 1.738, 22.206], [7.866, 3.149, 21.722], [1.996, 2.734, 17.804], [9.617, 5.549, 23.738], [0.869, 5.873, 21.924], [2.552, 7.303, 20.072], [0.867, 8.399, 21.736], [9.389, 4.339, 16.956], [0.867, 9.655, 23.318], [6.118, 6.991, 22.216], [6.116, 3.106, 23.677], [2.952, 0.641, 17.821], [6.285, 1.918, 19.911], [6.786, 9.716, 16.077], [4.368, 5.874, 21.919], [2.617, 8.361, 23.69], [10.118, 0.929, 12.762], [1.123, 2.756, 16.496], [4.307, 5.427, 16.046], [0.964, 4.112, 15.891], [10.205, 2.409, 17.06], [0.065, 7.749, 16.77], [8.696, 5.135, 12.442], [10.239, 6.285, 17.215], [3.947, 5.852, 17.502], [4.485, 7.251, 17.826], [2.611, 1.566, 14.335], [7.944, 0.68, 14.438], [2.621, 1.887, 20.135], [1.063, 7.853, 15.654], [9.306, 8.54, 16.515], [2.798, 10.358, 12.351], [2.715, 0.086, 13.882], [6.084, 1.642, 15.833], [1.393, 6.855, 14.5], [6.575, 0.397, 15.105], [3.004, 7.105, 14.332], [7.785, 3.653, 11.792]]}, "structure_after_r2SCAN": {"cell_angstrom": [10.5, 10.5, 29.0], "elements": "Si O O O O O Si Si Si O O Si O O O O Si O Si O O Si Si O O O Si O O Si O O Si Si O Si O Si O O Si Si Si O O O O O Si O O O O O O O O O Si O O O Si O Si O Si O O O Si O Hf Hf Hf O O O O O O O O O O O O Hf Hf Hf O O Hf Hf Hf O Hf Hf O Hf Hf O O O O O Hf O O O Hf Hf O Hf O O O Hf O Hf O O O O O O O O Hf O O O O O O Hf Hf Hf O Hf O O O O O P O O O P O O P O Be O O O O Be O O Be P O Be", "tags": "1110001011101001010110000001010001111000110010010101001010110110100101012222112221122111111211222121212111221111211122122111122222122121222111221111111111111111111111", "positions_angstrom": [[9.406, 5.854, 11.183], [8.981, 5.142, 9.836], [4.953, 9.811, 10.129], [1.648, 9.165, 5.634], [3.771, 7.743, 5.256], [7.476, 1.032, 5.897], [9.314, 5.24, 13.98], [8.667, 5.42, 8.31], [4.431, 5.766, 14.565], [8.019, 2.128, 12.41], [6.841, 3.812, 10.685], [5.131, 8.196, 6.043], [8.069, 9.774, 12.174], [7.151, 5.95, 8.19], [3.136, 3.356, 7.199], [6.176, 7.917, 11.472], [9.757, 3.975, 6.288], [8.397, 6.513, 14.424], [4.71, 3.02, 7.171], [0.358, 5.62, 13.915], [1.847, 4.26, 9.428], [0.182, 9.459, 6.25], [2.316, 7.725, 5.952], [6.136, 0.165, 7.919], [9.752, 8.157, 5.912], [8.655, 4.036, 7.476], [6.038, 0.501, 6.359], [2.064, 0.544, 11.557], [9.465, 2.635, 5.482], [1.393, 4.239, 10.993], [4.958, 1.707, 6.233], [1.26, 6.576, 5.533], [10.224, 6.617, 6.097], [4.703, 8.454, 10.954], [3.266, 2.423, 13.701], [5.77, 2.715, 10.229], [5.513, 6.977, 14.869], [5.891, 5.716, 7.201], [1.317, 1.88, 8.501], [0.708, 3.971, 7.005], [6.316, 10.397, 9.466], [3.834, 3.468, 12.634], [0.189, 0.71, 8.659], [9.818, 6.382, 7.669], [5.648, 9.935, 14.063], [0.458, 9.828, 7.826], [9.933, 0.17, 5.534], [6.556, 1.281, 10.232], [9.016, 1.282, 6.25], [0.615, 2.838, 11.336], [6.062, 6.858, 6.027], [10.348, 0.528, 10.208], [9.345, 1.273, 7.871], [4.539, 5.926, 8.093], [3.802, 7.514, 9.976], [2.402, 7.455, 7.562], [8.806, 7.368, 11.27], [9.585, 5.311, 5.359], [0.616, 1.196, 11.493], [2.664, 4.378, 11.962], [4.741, 8.423, 7.614], [3.78, 8.779, 12.25], [8.554, 0.701, 12.822], [5.104, 2.772, 8.715], [7.673, 8.562, 11.172], [5.697, 9.625, 5.536], [1.774, 3.389, 8.07], [0.5, 5.598, 11.237], [5.662, 4.224, 6.601], [4.72, 4.645, 13.455], [3.788, 7.325, 8.369], [7.506, 9.29, 9.721], [4.365, 3.684, 23.264], [7.865, 8.936, 23.282], [6.115, 1.02, 22.167], [7.865, -0.096, 21.89], [6.116, 6.309, 20.117], [4.621, 2.747, 11.414], [6.116, 7.642, 23.651], [4.366, 2.431, 21.679], [7.869, 7.686, 21.697], [7.842, 0.484, 17.828], [3.699, 9.392, 16.326], [6.113, 4.831, 23.697], [6.112, -0.415, 23.703], [4.608, 4.128, 18.318], [4.44, 1.392, 18.12], [4.004, 8.767, 14.493], [4.543, 7.652, 19.582], [7.426, 7.329, 15.877], [6.505, 8.717, 19.386], [4.365, -0.096, 21.882], [0.727, 8.711, 19.713], [1.079, 5.342, 19.184], [4.364, 8.938, 23.279], [0.864, -0.095, 21.883], [0.865, 3.685, 23.27], [7.858, 7.082, 19.451], [4.367, 7.684, 21.696], [6.465, 1.804, 17.742], [7.863, 3.684, 23.268], [0.881, 7.527, 18.133], [2.615, -0.412, 23.7], [7.63, 3.339, 17.523], [1.903, 1.09, 15.712], [2.256, 3.793, 19.887], [2.616, 6.274, 22.176], [9.611, 2.392, 23.643], [10.39, 3.699, 18.844], [8.93, 4.058, 15.001], [3.875, 2.715, 19.654], [0.715, 1.965, 19.48], [9.618, 7.644, 23.653], [7.832, -0.167, 19.608], [9.76, 6.255, 20.014], [9.565, 0.994, 20.102], [7.866, 5.159, 21.884], [9.614, 1.022, 22.171], [3.35, 9.155, 19.174], [9.616, 6.275, 22.178], [2.617, 4.833, 23.697], [7.465, 6.474, 17.619], [9.263, 8.788, 19.596], [1.05, -0.156, 18.668], [2.425, 5.221, 17.613], [2.616, 2.392, 23.635], [0.86, 2.432, 21.685], [9.616, -0.413, 23.704], [2.615, 1.021, 22.166], [7.864, 2.432, 21.682], [2.048, 2.14, 17.817], [9.615, 4.832, 23.697], [0.866, 5.157, 21.883], [2.576, 6.604, 20.066], [0.865, 7.683, 21.696], [9.427, 3.743, 16.882], [0.865, 8.939, 23.278], [6.116, 6.275, 22.176], [6.114, 2.39, 23.636], [2.992, 0.028, 17.788], [6.317, 1.213, 19.912], [7.007, 9.27, 15.967], [4.366, 5.157, 21.879], [2.615, 7.645, 23.65], [10.186, 0.758, 12.778], [1.188, 2.184, 16.499], [4.297, 4.923, 15.994], [1.014, 3.537, 15.902], [10.266, 1.795, 17.021], [0.108, 7.159, 16.8], [8.769, 4.871, 12.402], [10.261, 5.685, 17.178], [3.934, 5.229, 17.471], [4.478, 6.613, 17.84], [2.687, 1.195, 14.322], [8.007, 0.428, 14.39], [2.617, 1.214, 20.1], [1.121, 7.32, 15.702], [9.372, 7.993, 16.607], [2.847, 10.072, 12.357], [2.817, -0.274, 13.89], [6.12, 1.138, 15.846], [1.495, 6.398, 14.51], [6.692, -0.033, 15.051], [3.088, 6.688, 14.305], [7.815, 3.476, 11.78]]}, "run_times": ["melt and quench of 2 cells with the learned potential PET-MAD, 64 runs (166 atoms): 2,256 to 5,092 s each on 4 vCPUs (AMD EPYC, Intel Xeon).", "r²SCAN relaxation, 126 runs (166 atoms): 120 to 810 s each on 16 vCPUs (AMD EPYC, Intel Xeon).", "HSE06 single point, 4 runs (166 atoms): 592 to 668 s each on 16 vCPUs (AMD EPYC, Intel Xeon)."]}